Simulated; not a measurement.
{"material": "anatase TiO₂ with 4 Zn for Ti and 8 Sb for Ti in 12 formula units, in the lowest arrangement found, stress-free", "wanted": "its permittivity, soft modes and gap, as a capacitor's dielectric", "series": ["anatase TiO₂ with n times 1 Zn for Ti and 2 Sb for Ti, in the lowest arrangement found, stress-free: the share changes", "anatase TiO₂ with 4 M for Ti and 8 Sb for Ti in 12 formula units, in the lowest arrangement found, stress-free: M changes", "anatase TiO₂ with 4 Zn for Ti and 8 M for Ti in 12 formula units, in the lowest arrangement found, stress-free: M changes", "anatase TiO₂ with 4 Zn for Ti in 12 formula units, made neutral, in the lowest arrangement found, stress-free: what makes it neutral changes"], "method": "Plane-wave PAW DFT in VASP 6.6.1 (a patched build, r10), at 0 K and without spin, in a neutral periodic cell, Zn₄Sb₈O₂₄. It has a cutoff of 600 eV, mostly the GW potentials, a correction for Pulay stress, and 16 k-points, moved a quarter of a step off Γ. The learned potential PET-MAD relaxed all 32 distinct arrangements of the added and missing atoms. It then searched for distortions from 206 shaken starts, and PBEsol relaxed its lowest 2 minima and went on from the lowest. The arrangements had two searches, of which the second and longer favoured symmetric ones, and replaced the first only if PBEsol put it 3 meV per formula unit lower. As the cell repeats, its added Sb and Zn atoms form an endless network of sites under 4 Å apart. Each functional relaxed the atoms and the lattice itself, and went on downhill wherever a vibration at Γ was unstable, alone or with a strain, whose stiffness was taken from the learned potential. So only distortions with this cell's period were tried. Force constants are by central differences: along all 105 directions in PBEsol, and along the soft and polar ones (24 in r²SCAN+rVV10 and 22 in the LDA) in the others, with PBEsol's between the rest. Optical permittivities and Born charges are by perturbation theory, which VASP doesn't have for meta-GGAs. So each permittivity that is labelled r²SCAN+rVV10 has that functional's structure and forces, but PBEsol's optical part and Born charges on that structure. For fields of 1 MV/cm, the atoms are relaxed at fixed strain under the field's forces on their zero-field Born charges, with the symmetry that the field leaves. Gaps are on a finer mesh through Γ. A hybrid's is for the r²SCAN+rVV10 structure, as PBEsol's gap there plus the hybrid's change from it on a coarse mesh. The dielectric-dependent hybrid is PBE0 with its share of exact exchange set to 1 over PBEsol's mean optical permittivity there. In r²SCAN+rVV10 the force on an atom of Zn has a numerical ripple as it crosses the real-space grid. That was measured by sliding the whole crystal rigidly, at one k-point, and taken off the force constants, though some of it remains in the structure and in the values in a field. ", "definitions": "Permittivities are relative and at fixed strain, for one domain with classical ions at 0 K, and have no part from moving walls, hopping defects or carriers. a, b and c are the conventional axes of the ideal anatase structure, as this cell deforms them. Where it shears them, values along a, b and c are along the three perpendicular directions that lie nearest to them. A mean is a third of the trace. A numerical range is for every force constant being 0.1 eV/Å² stiffer or softer, and a permittivity is given as over a value where a direction that carries a dipole is too flat to resolve. The permittivity between two fields is the change in electric displacement over the change in field, each applied to the relaxed cell. An axis's soft mode is the lowest transverse vibration that gives at least a tenth of the ions' permittivity along it, or else the one that gives most. Where several give about a tenth, a slight change in the forces can change which that is. A negative frequency is an imaginary one. A polar distortion is one that allows a polarisation which the ions on their ideal sites wouldn't, and may be only a dopant's off-centring. Shifts are from the nearest ideal sites, less the anions' mean shift. Their polarisation has no part from the electrons, and includes that of the atoms that move around a dopant or vacancy, which isn't ferroelectricity. Space groups hold within 0.012 Å, and coordinations are Hoppe's effective ones. A cell's framework is the bonds of the cations on Ti's sites, up to 1.3 times each one's mean length. The cell counts as its phase while it keeps most of the ideal framework's bonds, gains few others, and keeps roughly its shape, so it may be tilted, distorted, or rebuilt around a dopant.", "known_errors": ["Against measurements, where the first method is judged by marks that were set beforehand. In these checks alone, a cell with any polar distortion counts as having a 1/ε of 0, since none of the measured crystals is ferroelectric.", "1/ε of rutile, anatase, SnO₂ and GeO₂ at room temperature, in r²SCAN+rVV10, PBEsol and the LDA: 7 values are off by a mean 27%, 31% and 21%, or with signs −23%, −31% and −19% (mark 20%). That misses.", "1/ε of rutile, titanates and BaZrO₃ under 50 K, in r²SCAN+rVV10, PBEsol and the LDA: 6 values are off by a mean 32%, 49% and 31%, or with signs −27%, −49% and −2.7% (mark 20%). That misses.", "1/ε between undoped oxides or their axes, in r²SCAN+rVV10, PBEsol and the LDA: 20 changes are off by 23%, 24% and 26% of their mean size (mark 50%); the sign is right in 20, 20 and 20 of 20 (mark 80%). That passes. Scored again afterwards, with each polar cell's own permittivity: 20 changes are off by 24%, 26% and 26% of their mean size; the sign is right in 20, 19 and 20 of 20.", "1/ε with doping or alloying, in rutile, perovskites and MgO, where Al in rutile has only a sign, in r²SCAN+rVV10, PBEsol and the LDA: 7 changes are off by 132%, 122% and 136% of their mean size (mark 50%); the sign is right in 8, 5 and 7 of 10 (mark 80%). That misses. Scored again afterwards, with each polar cell's own permittivity: 7 changes are off by 62%, 72% and 63% of their mean size; the sign is right in 8, 6 and 7 of 10.", "SrTiO₃'s permittivity between ±1 MV/cm at room temperature, from a fit that is probably extrapolated, and which of two directions in rutile a field lowers more, in r²SCAN+rVV10, PBEsol and the LDA: 1 value is off by 39%, 54% and 17%, or with signs 39%, 54% and 17% (mark 30%); the sign is right in 1, 1 and 1 of 1 (mark 100%). That misses.", "Undoped oxides' soft modes at room temperature, in r²SCAN+rVV10, PBEsol and the LDA: 11 values are off by a mean 17%, 27% and 15%, or with signs −14%, −27% and −9% (mark 15%). That misses.", "Undoped oxides' lattice constants at room temperature, in r²SCAN+rVV10, PBEsol and the LDA: 12 values are off by a mean 0.2%, 0.3% and 1.2%, or with signs −0.2%, −0.3% and −1.2% (mark 0.5%). That passes.", "Undoped oxides' optical permittivity, which for the first method is PBEsol's on its structure, in r²SCAN+rVV10, PBEsol and the LDA: 7 values are off by a mean 15%, 16% and 15%, or with signs 15%, 16% and 15% (mark 10%). That misses.", "Undoped oxides' gaps, mostly optical ones, in HSE06, the dielectric-dependent hybrid, r²SCAN+rVV10, PBEsol and the LDA: 18 values are off by a mean 8%, 6%, 29%, 42% and 40%, or with signs −2.6%, 3.0%, −29%, −42% and −40% (mark 10%); 11 changes are off by 38%, 20%, 38%, 48% and 43% of their mean size (mark 50%); the sign is right in 10, 11, 10, 9 and 10 of 11 (mark 80%). That passes.", "A ferroelectric cell's permittivity is that of one frozen domain. So a dopant or strain that makes it more polar can lower it here, and yet raise it at room temperature, by bringing the Curie point nearer. No such permittivity has a check against measurements.", "A finer k-mesh moved a soft mode's force constant by up to 0.1 eV/Å² in rutile, anatase and SrTiO₃, which is about 3% of a permittivity of 100, and 30% of one of 1,000. Equivalent axes can differ by as much. Four cases were repeated whole on finer meshes, which moved their gaps by under 1%.", "In the first 63 repeats in Quantum ESPRESSO, with other potentials, PBEsol's 1/ε differed by a median 3%. Soft crystals differed more: KTaO₃'s permittivity was about 330 here and 2,500 there, and BaO's 109 and 75.", "A doped cell is one arrangement, and not an average over them. So the arrangement, and the cell's shape, can decide the sign of a change, and of a trend with the share.", "The learned potential slightly favours polar forms. Of the first 135 cells that were searched again from another seed, two ended lower, by 1 and 4 meV per formula unit. "], "doubts": ["Some of these results are doubtful; see the notes after them."], "static_permittivity_along_a_b_c": {"r²SCAN+rVV10": [11.2, 11.0, 9.67], "PBEsol": [12.4, 12.3, 9.76], "LDA": [11.5, 11.4, 9.66]}, "mean_static_permittivity": {"r²SCAN+rVV10": 10.6, "PBEsol": 11.5, "LDA": 10.9}, "optical_permittivity_along_a_b_c": {"PBEsol on the r²SCAN+rVV10 structure": [4.58, 4.51, 4.41], "PBEsol": [4.78, 4.7, 4.55], "LDA": [4.59, 4.51, 4.41]}, "along a (the most polarisable axis in PBEsol)": {"static_permittivity's_numerical_range": {"r²SCAN+rVV10": [11.1, 11.3], "PBEsol": [12.3, 12.6], "LDA": [11.4, 11.6]}, "permittivity_between_fields_of_±1_MV_per_cm": {"r²SCAN+rVV10": 11.2, "PBEsol": 12.4, "LDA": 11.5}, "polarisation_gained_in_each_field_uC_per_cm2": {"r²SCAN+rVV10": [0.9, 0.9], "PBEsol": [1.01, 1.01], "LDA": [0.93, 0.93]}, "energy_stored_in_each_field_J_per_cm3": {"r²SCAN+rVV10": [0.45, 0.45], "PBEsol": [0.51, 0.51], "LDA": [0.46, 0.46]}}, "soft_mode_along_a_b_c_per_cm": {"r²SCAN+rVV10": [228, 268, 270], "PBEsol": [210, 249, 346], "LDA": [220, 256, 350]}, "its_share_of_the_ions'_permittivity": {"r²SCAN+rVV10": [0.11, 0.27, 0.12], "PBEsol": [0.15, 0.3, 0.2], "LDA": [0.21, 0.29, 0.19]}, "the_cell's_lowest_and_highest_optical_vibration_per_cm": {"PBEsol": [80, 794]}, "gap_eV": {"r²SCAN+rVV10": 1.26, "PBEsol": 0.6, "LDA": 0.73, "HSE06": 2.36, "dielectric-dependent hybrid": 2.83}, "dielectric-dependent_hybrid's_share_of_exact_exchange": 0.222, "space_group": {"r²SCAN+rVV10": "Cm, whose arrangement is itself polar", "PBEsol": "Cm, whose arrangement is itself polar", "LDA": "Cm, whose arrangement is itself polar"}, "a_b_c_A": {"r²SCAN+rVV10": [3.942, 3.921, 9.805], "PBEsol": [3.967, 3.946, 9.875], "LDA": [3.922, 3.905, 9.804]}, "angles_deg": {"r²SCAN+rVV10": [90.0, 90.3, 90.0], "PBEsol": [90.0, 90.2, 90.0], "LDA": [90.0, 90.2, 90.0]}, "volume_per_formula_unit_A3": {"r²SCAN+rVV10": 37.9, "PBEsol": 38.65, "LDA": 37.55}, "polarisation_of_the_ions'_shifts_by_formal_charges_uC_per_cm2": {"r²SCAN+rVV10": 2.0, "PBEsol": 2.1, "LDA": 2.1}, "what_explains_them_in_r²SCAN+rVV10": {"by_element": {"Sb": {"mean_bond_A": 1.986, "shortest_bond_A": 1.894, "coordination": 5.9, "largest_shift_A": 0.09, "mean_PBEsol_born_charge_along_a_b_c_e": [4.67, 4.96, 4.62]}, "Zn": {"mean_bond_A": 2.068, "shortest_bond_A": 1.948, "coordination": 5.8, "largest_shift_A": 0.13, "mean_PBEsol_born_charge_along_a_b_c_e": [2.54, 2.36, 2.47]}, "O": {"largest_shift_A": 0.17, "mean_PBEsol_born_charge_along_a_b_c_e": [-1.98, -2.05, -1.95]}}, "framework's_bonds": {"ideal": 72, "lost": 0, "new": 0}, "valence_edge": {"over_the_mean_potential_at_the_oxygen_cores_eV": 123.07, "elements'_shares": {"O": 0.73, "Zn": 0.22}}, "conduction_edge": {"over_the_mean_potential_at_the_oxygen_cores_eV": 124.33, "elements'_shares": {"O": 0.47, "Sb": 0.44, "Zn": 0.08}}}, "changes": {"from": "anatase TiO₂, stress-free", "1000 over the mean static permittivity": {"r²SCAN+rVV10": 73.2, "PBEsol": 67.7, "LDA": 69.6, "methods_agree_on_the_sign": "yes"}, "the permittivity between fields of ±1 MV/cm along the most polarisable axis": {"r²SCAN+rVV10": -46.1, "PBEsol": -50.2, "LDA": -41.6, "methods_agree_on_the_sign": "yes"}, "the gap, in eV": {"r²SCAN+rVV10": -1.29, "PBEsol": -1.54, "LDA": -1.38, "HSE06": -1.33, "dielectric-dependent hybrid": -0.67, "methods_agree_on_the_sign": "yes"}}, "a_further_search": "A search three times as long as the first, from another seed, ended no more than 0.5 meV per formula unit lower in PBEsol.", "r²SCAN+rVV10_structure": {"cell_A": [[7.885, 0.0, -0.021], [1.958, 5.882, 4.897], [1.958, -5.882, 4.897]], "fractional_positions": {"Sb": "0.9943 0.3359 0.6639; 0.9943 0.9972 0.0026; 0.0070 0.6627 0.3294; 0.5034 0.3376 0.6755; 0.3765 0.0807 0.4195; 0.5034 0.0089 0.0043; 0.3765 0.7528 0.7473; 0.8681 0.4228 0.0894", "Zn": "0.4985 0.6543 0.3210; 0.3752 0.4290 0.0957; 0.8745 0.0705 0.4173; 0.8745 0.7506 0.7372", "O": "0.1087 0.1255 0.4709; 0.0980 0.4556 0.1223; 0.3914 0.5447 0.8725; 0.2693 0.2971 0.6282; 0.4714 0.2044 0.8711; 0.5911 0.1428 0.4656; 0.3914 0.2058 0.2113; 0.4014 0.8842 0.5509; 0.2615 0.6307 0.2974; 0.2693 0.9616 0.9637; 0.4833 0.5449 0.5497; 0.6179 0.4471 0.1137; 0.1087 0.8043 0.7922; 0.4833 0.8830 0.2116; 0.9044 0.5322 0.8678; 0.7684 0.2873 0.6377; 0.9887 0.2056 0.8722; 0.9044 0.2011 0.1989; 0.8949 0.8591 0.5258; 0.7762 0.6248 0.2914; 0.7684 0.9711 0.9540; 0.9803 0.5229 0.5290; 0.5911 0.7989 0.8095; 0.9803 0.8623 0.1896"}}, "notes_on_the_results": {"doubts": ["In PBEsol and the LDA the gap is under 1 eV, where a functional's error in it weighs heavily on the permittivity."]}, "run_times": ["a search with the learned potential PET-MAD, 2 runs (36 atoms): 180 to 408 s each on 16 vCPUs (AMD EPYC).", "a search with the learned potential PET-MAD (36 atoms): 267 s on 32 vCPUs (AMD EPYC).", "PBEsol relaxation in VASP, 6 runs (36 atoms): 423 to 795 s each on 32 vCPUs (AMD EPYC).", "PBEsol forces on displaced atoms in VASP, 12 runs (36 atoms): 1,122 to 7,765 s each on 32 vCPUs (AMD EPYC, Intel Xeon).", "r²SCAN+rVV10 relaxation in VASP, 2 runs (36 atoms): 1,362 to 2,151 s each on 32 vCPUs (AMD EPYC).", "PBEsol permittivity and Born charges by perturbation theory in VASP, 2 runs (36 atoms): 4,853 to 6,493 s each on 32 vCPUs (AMD EPYC, Intel Xeon).", "r²SCAN+rVV10 forces on displaced atoms in VASP, 11 runs (36 atoms): 1,058 to 2,376 s each on 32 vCPUs (AMD EPYC, Intel Xeon).", "r²SCAN+rVV10 forces on a crystal that slides across the grid in VASP, 4 runs (36 atoms): 1,635 to 2,563 s each on 16 vCPUs (AMD EPYC, Intel Xeon).", "r²SCAN+rVV10 relaxation under constant forces in VASP, 2 runs (36 atoms): 1,683 to 2,377 s each on 32 vCPUs (AMD EPYC).", "r²SCAN+rVV10 levels on a fine mesh in VASP (36 atoms): 806 s on 32 vCPUs (AMD EPYC).", "PBEsol relaxation under constant forces in VASP, 2 runs (36 atoms): 391 to 476 s each on 32 vCPUs (AMD EPYC).", "PBEsol levels on a fine mesh in VASP, 2 runs (36 atoms): 463 to 490 s each on 32 vCPUs (AMD EPYC).", "LDA relaxation in VASP (36 atoms): 794 s on 32 vCPUs (AMD EPYC).", "LDA forces on displaced atoms in VASP, 4 runs (36 atoms): 695 to 1,420 s each on 32 vCPUs (AMD EPYC, Intel Xeon).", "LDA permittivity and Born charges by perturbation theory in VASP (36 atoms): 3,777 s on 32 vCPUs (AMD EPYC).", "LDA relaxation under constant forces in VASP, 2 runs (36 atoms): 527 to 603 s each on 32 vCPUs (AMD EPYC).", "LDA levels on a fine mesh in VASP (36 atoms): 611 s on 32 vCPUs (AMD EPYC).", "HSE06 single point in VASP (36 atoms): 1,210 s on 32 vCPUs (Intel Xeon).", "dielectric-dependent hybrid single point in VASP (36 atoms): 922 s on 32 vCPUs (AMD EPYC)."]}